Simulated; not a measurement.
{"molecule": "IrO2I", "what": "How iododioxoiridium ionises, takes up an electron and breaks into ions, in the gas", "formula": "IIrO2", "about": "Each species is calculated as one molecule in vacuum, in its lowest form found. Molecules are chosen to fill series, and some have never been made.", "series": ["The ions of MO2I, in the gas", "The ions of IrO2X, in the gas", "The ions of IrOₙI, in the gas", "The ions of IrO2Iₙ, in the gas", "Ions by the loss of O from MO2I, in the gas", "Ions by the loss of O from IrO2X, in the gas", "Ions by the loss of O from IrO2Iₙ, in the gas", "Ions by the loss of I from MO2I, in the gas", "Ions by the loss of X from IrO2X, in the gas", "Ions by the loss of I from IrOₙI, in the gas"], "method": {"program": "PySCF 2.15.1, with density fitting. Our own code converges most of its orbitals, by direct minimisation, moves the atoms, and does some of its sums in a faster order.", "structures": "Relaxed in ωB97X-D3(BJ) and def2-TZVP (def2-SVP on C and H past 12 atoms), with core potentials beyond Kr, and with diffuse s and p functions for an anion. Differences of its forces gave the harmonic vibrations. Hirshfeld's charges and spins rest on spherical, spin-restricted Hartree–Fock atoms in their ground configurations, with fractional fillings.", "search": "A neutral's shapes, conformers and spins were searched with the learned potential OrbMol-v2, and then with DFT. Each ion was relaxed in its likely spins, first in def2-SVP, from the neutral's structure, from forms that the potential proposed and, with up to 8 atoms, from stretched and bent ones. It's the lowest form that any start reached, even if its bonds changed. Other isomers weren't searched for, and may lie lower.", "energies": "Differences of single points on those structures, with all electrons and scalar relativity (X2C), in x2c-TZVPPall with diffuse s, p and d functions (on H, x2c-TZVPall with a diffuse s). Each electronic state is the lowest found in ωB97X-D3(BJ), and the other methods start from it. Open shells are unrestricted, and so is a singlet where that was found to lower it. The main method is ωB97M-V, whose VV10 term is added after convergence, and B2GP-PLYP is a double hybrid. Each species has the spin that is lowest in ωB97M-V, unless all three other functionals put another lower. PBE0, and r²SCAN more so, tend to spread a hole or an extra electron too widely, which makes such ions too stable. An anion counts only if it holds its electron, in ωB97M-V and at its own structure, since the energy of one that doesn't depends on the basis.", "CCSD(T)": "On BHandHLYP's determinant of the same state, in x2c-QZVPPall with diffuse s to f functions (on H, x2c-TZVPPall with diffuse s and p). The empty orbitals are cut to the natural ones with fillings over about 10⁻⁴, and MP2 adds the rest. The valence is correlated, with the outer core of groups 1 to 12 and the filled d shell of groups 13 and 14. It isn't extrapolated to a complete basis.", "shared_terms": "Every method's value includes the same spin–orbit shift, from two-component X2C with Boettger's screening, in a split-valence basis, with 30% exact and 70% non-collinear Slater exchange, whose spin part is scaled where a transition metal's spin would otherwise change. In tests that scaling itself lowered a state by up to 0.14 eV (2% of an ionisation energy), and which states had it isn't recorded. The shift can also miss much of a degenerate level's lowering, which matters most in small radicals of heavy metals. Adiabatic values and thresholds are for 0 K, with the same unscaled zero-point energies. Vertical ones have none. An affinity is positive where the anion lies below the neutral."}, "checks_against_measurements": ["On 24 measured vertical ionisation energies of transition metals' compounds (d⁰ and d¹⁰ halides and oxides, metallocenes and two carbonyls), ωB97M-V is off by a mean of 0.22 eV (2.3%), which passes the limit of 5% that was set beforehand, as do its trends. It had no case like this one, so this counts as unchecked.", "On 23 measured adiabatic ionisation energies of transition metals' compounds (small oxides, carbonyls, Cp compounds and three monofluorides), ωB97M-V is off by a mean of 0.22 eV (2.9%), which passes the limit of 5% that was set beforehand, as do its trends. It had no case like this one, so this counts as unchecked.", "On 36 measured adiabatic electron affinities of transition metals' compounds (mostly oxides and carbonyls, with only two halides), ωB97M-V is off by a mean of 0.20 eV (9.8%), which passes the limit of 12% that was set beforehand, as do its trends. It had no case like this one, so this counts as unchecked.", "On 14 measured vertical detachment energies (two thirds of them of metal halides' closed-shell anions), ωB97M-V is off by a mean of 0.13 eV (2.7%), but that is too few to judge. It gave no value for 1 more. Its mean signed error is -2.0%, and its largest is 0.22 eV. Its differences between related molecules are 17% off, and 5 of the 5 that are clearly not zero have the right sign. The other methods' mean errors are PBE0-D3(BJ) 11.1% on 14, r²SCAN-D4 15.0% on 14, B2GP-PLYP-D3(BJ) 5.4% on 14, CCSD(T) 1.2% on 14.", "On 16 measured thresholds of dissociative ionisation (of halomethanes, three hydrides and three carbonyls), ωB97M-V is off by a mean of 0.25 eV (2.1%), which passes the limit of 3% that was set beforehand, as do its trends. It had no case like this one, so this counts as unchecked.", "Vertical affinities and the other thresholds have no check of their own."], "check_of_the_search": "120 of these molecules, of up to 25 atoms, were drawn at random and calculated again from other starts, with twice the search. Of 63 main-group ones, 59 kept their ionisation energies and adiabatic affinity within 0.05 eV (about 0.5% of an ionisation energy), and in 1 a value changed by over 0.2 eV or only one search found the ion. Of 57 with a transition metal, 54 kept their ionisation energies and adiabatic affinity within 0.05 eV (about 0.5% of an ionisation energy), and in none a value changed by over 0.2 eV or only one search found the ion.", "check_in_a_second_code": "Psi4 1.11 repeated ωB97M-V's single points for 56 small molecules drawn at random, from its own first guess and with no search for the electronic state. Of 99 adiabatic ionisation energies and affinities, 88 agree within 0.02 eV (about 0.2% of an ionisation energy, or 1% of an affinity), and 9 differ by over 0.1 eV. In 8 of those Psi4's total energies are the higher, as they would be if it stopped in a higher state. The median difference is 0.3 meV. ", "doubts": ["ωB97X-D3(BJ)'s bonds from iodine to heavy atoms are often 1 to 2% shorter than PBE0-D3(BJ)'s, and probably too short and stiff. We estimate that this lowers every method's vertical affinity and detachment energy by about 0.05 eV for each iodine, and by up to 0.3 eV (10 to 17%) in SnI4.", "Some of these results are doubtful; see the notes after them."], "ionisation": {"vertical_ionisation_energy": {"eV": {"ωB97M-V": 9.81, "PBE0-D3(BJ)": 9.68, "r²SCAN-D4": 9.46, "B2GP-PLYP-D3(BJ)": 9.54, "CCSD(T)": 9.61}, "agreement": "They agree on its sign, and span 0.35 eV (4% of ωB97M-V's).", "of_which_eV": {"spin–orbit": -0.09}}, "adiabatic_ionisation_energy": {"eV": {"ωB97M-V": 9.79, "PBE0-D3(BJ)": 9.63, "r²SCAN-D4": 9.42, "B2GP-PLYP-D3(BJ)": 9.54, "CCSD(T)": 9.63}, "agreement": "They agree on its sign, and span 0.37 eV (4% of ωB97M-V's).", "of_which_eV": {"zero-point": 0.0, "spin–orbit": -0.08}}, "the_ion's_relaxation_from_the_neutral's_structure_in_ωB97M-V_eV": -0.04, "the_orbital_that_is_emptied_in_ωB97M-V": {"percent_on": {"I 5p": 78, "Ir 5d": 16, "O 2p": 5}, "rms_radius_Å": 1.8, "without_that_electron_it_is_a": "doublet"}}, "attachment": {"vertical_electron_affinity": {"eV": {"ωB97M-V": 2.31, "PBE0-D3(BJ)": 2.18, "r²SCAN-D4": 1.95, "B2GP-PLYP-D3(BJ)": 1.73, "CCSD(T)": 1.89}, "agreement": "They agree on its sign, and span 0.58 eV (25% of ωB97M-V's).", "of_which_eV": {"spin–orbit": 0.02}}, "adiabatic_electron_affinity": {"eV": {"ωB97M-V": 2.69, "PBE0-D3(BJ)": 2.58, "r²SCAN-D4": 2.47, "B2GP-PLYP-D3(BJ)": 2.29, "CCSD(T)": 2.42}, "agreement": "They agree on its sign, and span 0.40 eV (15% of ωB97M-V's).", "of_which_eV": {"zero-point": 0.02, "spin–orbit": 0.0}}, "anion's_vertical_detachment_energy": {"eV": {"ωB97M-V": 3.05, "PBE0-D3(BJ)": 2.87, "r²SCAN-D4": 2.65, "B2GP-PLYP-D3(BJ)": 3.23, "CCSD(T)": 2.84}, "agreement": "They agree on its sign, and span 0.58 eV (19% of ωB97M-V's).", "of_which_eV": {"spin–orbit": -0.01}}, "the_ion's_relaxation_from_the_neutral's_structure_in_ωB97M-V_eV": -0.39, "the_extra_electron's_orbital_in_the_relaxed_anion_in_ωB97M-V": {"percent_on": {"O 2p": 50, "Ir 5d": 48}, "rms_radius_Å": 1.4, "note": "One of the two states is a broken-symmetry singlet, which can make this orbital too local.", "without_that_electron_it_is_a": "singlet"}}, "breaking": {"a_threshold_is": "The least energy that an electron has to bring, for two parts at rest in their lowest forms. An ion can appear later than that, since no barrier or rate of breaking is calculated, and attachment happens only at the molecule's resonances, which aren't calculated either. A negative threshold means that the step gives out energy. To break a bond into neutrals or an ion pair, an electron usually has to excite the molecule first, which can take several eV more than the energy given. Only the breaks that are listed were calculated, and another, such as one within a ligand or the loss of H2 or HX, may need less.", "breaks": [{"parts": [{"species": "IrOI", "name": "iodooxoiridium", "spins": {"IrOI": "singlet", "IrOI⁺": "doublet", "IrOI⁻": "doublet"}, "in_ωB97M-V_eV": {"adiabatic ionisation energy": 9.36, "adiabatic electron affinity": 2.78}}, {"species": "O", "name": "oxygen atom", "spins": {"O": "triplet", "O⁺": "quartet", "O⁻": "doublet"}, "in_ωB97M-V_eV": {"adiabatic ionisation energy": 13.79, "adiabatic electron affinity": 1.47}}], "thresholds": [{"bond dissociation energy at 0 K": "IrO2I → IrOI + O", "eV": {"ωB97M-V": 4.94, "PBE0-D3(BJ)": 5.09, "r²SCAN-D4": 5.53, "B2GP-PLYP-D3(BJ)": 5.64, "CCSD(T)": 5.31}, "agreement": "They agree on its sign, and span 0.70 eV (14% of ωB97M-V's).", "of_which_eV": {"zero-point": -0.1, "spin–orbit": -0.33}}, {"dissociative ionisation": "e⁻ + IrO2I → IrOI⁺ + O + 2 e⁻", "eV": {"ωB97M-V": 14.3, "PBE0-D3(BJ)": 14.26, "r²SCAN-D4": 14.59, "B2GP-PLYP-D3(BJ)": 14.92, "CCSD(T)": 14.64}, "agreement": "They agree on its sign, and span 0.66 eV (5% of ωB97M-V's).", "of_which_eV": {"zero-point": -0.1, "spin–orbit": -0.2}, "dissociation_energy_of_IrO2I⁺_into_these_in_ωB97M-V_eV": 4.51}, {"dissociative ionisation": "e⁻ + IrO2I → IrOI + O⁺ + 2 e⁻", "eV": {"ωB97M-V": 18.73, "PBE0-D3(BJ)": 18.92, "r²SCAN-D4": 19.22, "B2GP-PLYP-D3(BJ)": 19.28, "CCSD(T)": 18.81}, "agreement": "They agree on its sign, and span 0.55 eV (3% of ωB97M-V's).", "of_which_eV": {"zero-point": -0.1, "spin–orbit": -0.33}, "dissociation_energy_of_IrO2I⁺_into_these_in_ωB97M-V_eV": 8.94}, {"dissociative attachment": "e⁻ + IrO2I → IrOI⁻ + O", "eV": {"ωB97M-V": 2.16, "PBE0-D3(BJ)": 2.4, "r²SCAN-D4": 2.9, "B2GP-PLYP-D3(BJ)": 3.02, "CCSD(T)": 2.61}, "agreement": "They agree on its sign, and span 0.86 eV (40% of ωB97M-V's).", "of_which_eV": {"zero-point": -0.11, "spin–orbit": -0.19}, "dissociation_energy_of_IrO2I⁻_into_these_in_ωB97M-V_eV": 4.86}, {"dissociative attachment": "e⁻ + IrO2I → IrOI + O⁻", "eV": {"ωB97M-V": 3.47, "PBE0-D3(BJ)": 3.73, "r²SCAN-D4": 4.05, "B2GP-PLYP-D3(BJ)": 4.26, "CCSD(T)": 3.91}, "agreement": "They agree on its sign, and span 0.79 eV (23% of ωB97M-V's).", "of_which_eV": {"zero-point": -0.1, "spin–orbit": -0.33}, "dissociation_energy_of_IrO2I⁻_into_these_in_ωB97M-V_eV": 6.17}, {"ion pair": "e⁻ + IrO2I → IrOI⁺ + O⁻ + e⁻", "eV": {"ωB97M-V": 12.83, "PBE0-D3(BJ)": 12.89, "r²SCAN-D4": 13.1, "B2GP-PLYP-D3(BJ)": 13.55, "CCSD(T)": 13.24}, "agreement": "They agree on its sign, and span 0.72 eV (6% of ωB97M-V's).", "of_which_eV": {"zero-point": -0.1, "spin–orbit": -0.2}}]}, {"parts": [{"species": "IrO2", "name": "iridium dioxide", "spins": {"IrO2": "doublet", "IrO2⁺": "singlet", "IrO2⁻": "singlet"}, "in_ωB97M-V_eV": {"adiabatic ionisation energy": 10.64, "adiabatic electron affinity": 3.5}}, {"species": "I", "name": "iodine atom", "spins": {"I": "doublet", "I⁺": "triplet", "I⁻": "singlet"}, "in_ωB97M-V_eV": {"adiabatic ionisation energy": 10.32, "adiabatic electron affinity": 2.92}}], "thresholds": [{"bond dissociation energy at 0 K": "IrO2I → IrO2 + I", "eV": {"ωB97M-V": 2.34, "PBE0-D3(BJ)": 2.63, "r²SCAN-D4": 2.86, "B2GP-PLYP-D3(BJ)": 2.75, "CCSD(T)": 2.56}, "agreement": "They agree on its sign, and span 0.52 eV (22% of ωB97M-V's).", "of_which_eV": {"zero-point": -0.05, "spin–orbit": -0.19}}, {"dissociative ionisation": "e⁻ + IrO2I → IrO2⁺ + I + 2 e⁻", "eV": {"ωB97M-V": 12.98, "PBE0-D3(BJ)": 13.2, "r²SCAN-D4": 13.25, "B2GP-PLYP-D3(BJ)": 12.96, "CCSD(T)": 12.9}, "agreement": "They agree on its sign, and span 0.35 eV (3% of ωB97M-V's).", "of_which_eV": {"zero-point": -0.04, "spin–orbit": -0.37}, "dissociation_energy_of_IrO2I⁺_into_these_in_ωB97M-V_eV": 3.19}, {"dissociative ionisation": "e⁻ + IrO2I → IrO2 + I⁺ + 2 e⁻", "eV": {"ωB97M-V": 12.67, "PBE0-D3(BJ)": 12.99, "r²SCAN-D4": 13.24, "B2GP-PLYP-D3(BJ)": 13.02, "CCSD(T)": 12.81}, "agreement": "They agree on its sign, and span 0.57 eV (4% of ωB97M-V's).", "of_which_eV": {"zero-point": -0.05, "spin–orbit": -0.4}, "dissociation_energy_of_IrO2I⁺_into_these_in_ωB97M-V_eV": 2.88}, {"dissociative attachment": "e⁻ + IrO2I → IrO2⁻ + I", "eV": {"ωB97M-V": -1.16, "PBE0-D3(BJ)": -0.83, "r²SCAN-D4": -0.65, "B2GP-PLYP-D3(BJ)": -0.68, "CCSD(T)": -1.04}, "agreement": "They agree on its sign, and span 0.51 eV (44% of ωB97M-V's).", "of_which_eV": {"zero-point": -0.05, "spin–orbit": -0.24}, "dissociation_energy_of_IrO2I⁻_into_these_in_ωB97M-V_eV": 1.53}, {"dissociative attachment": "e⁻ + IrO2I → IrO2 + I⁻", "eV": {"ωB97M-V": -0.58, "PBE0-D3(BJ)": -0.34, "r²SCAN-D4": -0.15, "B2GP-PLYP-D3(BJ)": -0.16, "CCSD(T)": -0.38}, "agreement": "They agree on its sign, and span 0.43 eV (74% of ωB97M-V's).", "of_which_eV": {"zero-point": -0.05, "spin–orbit": 0.12}, "dissociation_energy_of_IrO2I⁻_into_these_in_ωB97M-V_eV": 2.11}, {"ion pair": "e⁻ + IrO2I → IrO2⁻ + I⁺ + e⁻", "eV": {"ωB97M-V": 9.16, "PBE0-D3(BJ)": 9.53, "r²SCAN-D4": 9.73, "B2GP-PLYP-D3(BJ)": 9.59, "CCSD(T)": 9.22}, "agreement": "They agree on its sign, and span 0.57 eV (6% of ωB97M-V's).", "of_which_eV": {"zero-point": -0.05, "spin–orbit": -0.45}}]}], "notes": ["In ωB97M-V the lowest dissociative ionisation here is e⁻ + IrO2I → IrO2 + I⁺ + 2 e⁻, at 12.67 eV. Another is lower in B2GP-PLYP-D3(BJ).", "In ωB97M-V the lowest dissociative attachment here is e⁻ + IrO2I → IrO2⁻ + I, at -1.16 eV. It's the lowest in the other methods too."]}, "structures": [{"species": "IrO2I", "spin": "singlet", "spins_relaxed": ["singlet", "triplet", "quintet"], "starts_relaxed": {"by the learned potential": 30, "by DFT": 15}, "in_ωB97X-D3(BJ)": {"parts": [{"part": "Ir", "count": 1, "Hirshfeld_charge_e": 0.47}, {"part": "O", "count": 2, "distances_Å": {"Ir–O": 1.667}, "Hirshfeld_charge_e": -0.22}, {"part": "I", "count": 1, "distances_Å": {"Ir–I": 2.519}, "Hirshfeld_charge_e": -0.03}], "angles_degrees": {"I–Ir–O": [109], "O–Ir–O": [142]}, "zero_point_energy_eV": 0.187, "harmonic_wavenumbers_cm⁻¹": "150 207 220 290 1045 1099", "atoms_Å": "Ir 0.000 0.000 0.000; O 0.010 0.967 -1.358; O 1.013 -0.611 1.174; I -2.344 -0.817 0.425"}}, {"species": "IrO2I⁺", "spin": "doublet", "⟨S²⟩_in_ωB97M-V": 0.76, "spins_relaxed": ["doublet", "quartet"], "starts_relaxed": {"by the learned potential": 24, "by DFT": 9}, "in_ωB97X-D3(BJ)": {"parts": [{"part": "Ir", "count": 1, "Hirshfeld_charge_e": 0.66, "Hirshfeld_spin": 0.22}, {"part": "O", "count": 2, "distances_Å": {"Ir–O": 1.655}, "Hirshfeld_charge_e": -0.1, "Hirshfeld_spin": 0.04}, {"part": "I", "count": 1, "distances_Å": {"Ir–I": 2.456}, "Hirshfeld_charge_e": 0.54, "Hirshfeld_spin": 0.69}], "angles_degrees": {"I–Ir–O": [111], "O–Ir–O": [137]}, "zero_point_energy_eV": 0.189, "harmonic_wavenumbers_cm⁻¹": "146 198 231 279 1066 1125", "atoms_Å": "Ir 0.000 0.000 0.000; O 0.072 0.964 -1.343; O 1.048 -0.553 1.154; I -2.277 -0.834 0.386"}}, {"species": "IrO2I⁻", "spin": "doublet", "⟨S²⟩_in_ωB97M-V": 0.76, "spins_relaxed": ["doublet", "quartet"], "starts_relaxed": {"by the learned potential": 28, "by DFT": 9}, "in_ωB97X-D3(BJ)": {"parts": [{"part": "Ir", "count": 1, "Hirshfeld_charge_e": 0.14, "Hirshfeld_spin": 0.56}, {"part": "O", "count": 2, "distances_Å": {"Ir–O": 1.726}, "Hirshfeld_charge_e": -0.42, "Hirshfeld_spin": 0.23}, {"part": "I", "count": 1, "distances_Å": {"Ir–I": 2.56}, "Hirshfeld_charge_e": -0.31, "Hirshfeld_spin": -0.01}], "angles_degrees": {"I–Ir–O": [116], "O–Ir–O": [129]}, "zero_point_energy_eV": 0.163, "harmonic_wavenumbers_cm⁻¹": "127 146 193 277 904 987", "atoms_Å": "Ir 0.000 0.000 0.000; O 0.210 1.060 -1.346; O 1.179 -0.554 1.132; I -2.381 -0.865 0.368"}}], "notes_on_the_results": {"doubts": ["ωB97M-V is 0.44 eV from CCSD(T) for e⁻ + IrO2I → IrOI⁻ + O (and over 0.35 eV for the vertical electron affinity and 3 more thresholds), so the main value is unsure.", "CCSD(T) is unsure, since its triples move it by 0.84 eV for e⁻ + IrO2I → IrOI⁻ + O (and over 0.6 eV for 3 more thresholds).", "The spin–orbit shift, which is only rough for a transition metal's ions, is 0.45 eV for e⁻ + IrO2I → IrO2⁻ + I⁺ + e⁻ (and over 0.3 eV for 5 more thresholds).", "The methods disagree on the spin of IrOI: the triplet is lower in PBE0-D3(BJ), by up to 0.02 eV. The relaxed IrOI is taken as the singlet in every method.", "In ωB97M-V, IrOI is a mixture of spins (⟨S²⟩ is 0.40, against 0.00 for a pure singlet), and no energy is corrected for that.", "The quartet of IrOI⁺ lies too close to its doublet to be sure of its spin.", "In ωB97M-V, IrOI⁺ is a mixture of spins (⟨S²⟩ is 1.22, against 0.75 for a pure doublet), and no energy is corrected for that.", "The methods disagree on the spin of IrOI⁻: the quartet is lower in ωB97M-V, by up to 0.02 eV. The relaxed IrOI⁻ is taken as the doublet in every method.", "In the reference determinant of CCSD(T), IrOI⁻ is a mixture of spins (⟨S²⟩ is 0.99, against 0.75 for a pure doublet), which makes CCSD(T) and B2GP-PLYP-D3(BJ) less sure.", "In ωB97M-V, IrO2I at the anion's structure is a mixture of spins (⟨S²⟩ is 0.34, against 0.00 for a pure singlet), and no energy is corrected for that."]}, "run_times": ["search over shapes, conformers and spins, with the learned potential OrbMol-v2, 3 runs (3 to 4 atoms): 18 to 28 s each on 4 vCPUs (AMD EPYC).", "ωB97X-D3(BJ) relaxations of a neutral species, with its vibrations, and its single points in four functionals and with spin–orbit coupling, and its ions at that structure, its Hartree–Fock orbitals and its dipole in small fields, in PySCF (4 atoms): 791 s on 8 vCPUs (AMD EPYC).", "CCSD(T) in a quadruple-zeta basis, in PySCF, 6 runs (4 atoms): 194 to 1,467 s each on 16 vCPUs (AMD EPYC, Intel Xeon).", "search over the ions' shapes, conformers and spins, with the learned potential OrbMol-v2, 3 runs (3 to 4 atoms): 20 to 30 s each on 4 vCPUs (AMD EPYC, Intel Xeon).", "ωB97X-D3(BJ) relaxations of a cation, with its vibrations, and its single points in four functionals and with spin–orbit coupling, in PySCF (4 atoms): 448 s on 8 vCPUs (AMD EPYC).", "ωB97X-D3(BJ) relaxations of an anion, with its vibrations, and its single points in four functionals and with spin–orbit coupling, in PySCF (4 atoms): 612 s on 8 vCPUs (AMD EPYC).", "ωB97X-D3(BJ) relaxations of a neutral species, with its vibrations, and its single points in four functionals and with spin–orbit coupling, and its ions at that structure, its Hartree–Fock orbitals and its dipole in small fields, in PySCF, 4 runs (1 to 3 atoms): 36 to 1,635 s each on 4 vCPUs (AMD EPYC).", "CCSD(T) in a quadruple-zeta basis, in PySCF, 12 runs (3 atoms): 68 to 661 s each on 8 vCPUs (AMD EPYC, Intel Xeon).", "ωB97X-D3(BJ) relaxations of a cation, with its vibrations, and its single points in four functionals and with spin–orbit coupling, in PySCF, 4 runs (1 to 3 atoms): 7 to 1,178 s each on 4 vCPUs (AMD EPYC, Intel Xeon).", "ωB97X-D3(BJ) relaxations of an anion, with its vibrations, and its single points in four functionals and with spin–orbit coupling, in PySCF, 4 runs (1 to 3 atoms): 10 to 1,647 s each on 4 vCPUs (AMD EPYC).", "CCSD(T) in a quadruple-zeta basis, in PySCF, 6 runs (1 atoms): 5 to 45 s each on 4 vCPUs (AMD EPYC).", "a repeat of two charges' ωB97M-V single points, for the orbital between them, in PySCF (4 atoms): 79 s on 8 vCPUs (Intel Xeon)."]}